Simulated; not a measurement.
{"formula": "KAl2(PO4)2F·4H2O", "space_group": "Pba2", "property": "lattice thermal conductivity", "of": {"temperature_K": 300}, "method": {"name": "the phonons' Boltzmann equation with three-phonon, four-phonon and isotope scattering, and wave-like tunnelling between branches, on forces from r²SCAN+rVV10", "program": "The DFT code, phono3py 4.13 and FourPhonon 1.3, with our own scripts for the force constants", "known_error": "Our test against measurement left out runs that failed such a check."}, "notes": ["An element's sites are numbered in the order in which the structure lists them.", "Wavevectors q are in the reciprocal axes of the conventional cell.", "The remaining notes are on the crystal's structure and ground state.", "The gap in r²SCAN+rVV10 is typically 20 to 30% too narrow, by our tests."], "caution": "Some of these results are doubtful; see the notes after them.", "structure": {"cell": {"a": 9.249, "b": 9.712, "c": 5.474}, "sites": [["K", "2a", 0, 0, 0.0011], ["Al", "4c", 0.1431, 0.3906, 0.0464], ["H", "4c", 0.0178, 0.729, 0.3637], ["H", "4c", 0.1468, 0.227, 0.4006], ["H", "4c", 0.2156, 0.8845, 0.4404], ["H", "4c", 0.2252, 0.5392, 0.4109], ["P", "4c", 0.1452, 0.6764, 0.7939], ["O", "4c", 0.0204, 0.324, 0.8133], ["O", "4c", 0.0725, 0.248, 0.2761], ["O", "4c", 0.1846, 0.7091, 0.5266], ["O", "4c", 0.2105, 0.536, 0.8614], ["O", "4c", 0.2021, 0.7864, 0.9693], ["O", "4c", 0.2369, 0.9585, 0.3227], ["F", "2b", 0, 0.5, 0.1803]], "relaxed_in": "r²SCAN+rVV10", "starting_structure": "a measured one from the Crystallography Open Database"}, "values": {"conductivity_W_per_m_K": null}, "ground_state": {"method": "r²SCAN+rVV10", "program": "dft", "energy_above_hull_meV_per_atom": 0, "magnetic_order": "none"}, "notes_on_the_results": {"notes": ["The conductivity isn't settled, since much of the heat would pass by tunnelling between modes, which this method overestimates in a crystal of weakly bound layers, chains or molecules.", "The solution itself came to 1.93 W/(m K), as a mean over directions. That and the figures below may be far off, and count as no values. The force constants were fitted to the forces in 70 randomly displaced supercells, with Born charges found by perturbation theory with r²SCAN.", "By direction, the solution came to 1.95 W/(m K) along a, 2.01 along b and 1.83 along c. The lowest isn't settled, since much of it is tunnelling between modes, which this method overestimates across weakly bound layers or chains.", "The heat capacity is 2.34 MJ/(m³ K). In displacements as large as classical thermal motion's, the cubic forces are 15% of the harmonic ones. The strongest bonds set that figure, which says little of a loosely held atom. Over all the modes, most of which carry little heat, the phonons' widths are on average 4.9% of their frequencies. Four-phonon collisions make 19% of the scattering of those that carry the heat.", "Half of the heat is carried by phonons below 57 cm⁻¹, and nine tenths below 170, in a spectrum that reaches 3442 and whose widest gap runs from 1662 to 3231. Half is carried by free paths of over 20 nm, in modes that hold 0.38% of the heat capacity. Half is carried by phonons that are faster than 3.3 km/s, and half by those that live longer than 4.7 ps. These medians follow whichever modes still carry the heat, so more scattering can raise them.", "By frequency, in steps of 50 cm⁻¹ from zero, the shares of the heat are 13, 70, 5, 3, 2, 2 and 1%, with 4% above 350. By branch, counted from the lowest at each wavevector, the first 6 carry 20, 34, 24, 2, 2 and 1%, and the other 150 together 17%.", "These are the 8 modes with the largest shares of the heat on this mesh of 63 wavevectors, each with its number of equivalent wavevectors, its frequency, speed and lifetime, and their joint share: branch 3 at q = (0, 0, 1/7), ×2, 57 cm⁻¹, 6.0 km/s, 14 ps, 15.1%; branch 2 at q = (0, 1/3, 0), ×2, 52 cm⁻¹, 4.0 km/s, 9.8 ps, 7.5%; branch 2 at q = (0, 1/3, 1/7), ×4, 60 cm⁻¹, 3.6 km/s, 6.3 ps, 6.2%; branch 2 at q = (1/3, 0, 0), ×2, 52 cm⁻¹, 3.4 km/s, 10 ps, 6.1%; branch 1 at q = (1/3, 0, 1/7), ×4, 57 cm⁻¹, 3.3 km/s, 6.6 ps, 5.6%; branch 3 at q = (1/3, 0, 0), ×2, 75 cm⁻¹, 5.2 km/s, 3.9 ps, 5.4%; branch 2 at q = (0, 0, 1/7), ×2, 32 cm⁻¹, 3.5 km/s, 14 ps, 5.3%; branch 1 at q = (1/3, 0, 0), ×2, 44 cm⁻¹, 3.2 km/s, 7.6 ps, 4.0%. The modes nearest Γ also stand for the longer waves that the mesh misses, so their shares, and those of the lowest frequencies, depend on the mesh. The four-phonon rates are sampled at random, so the lifetime and share of a mode that is scattered mostly that way can be far off.", "It would be 16% higher without four-phonon scattering, 1% higher with one isotope of each element, and the same by relaxation times. Tunnelling between modes gives 39% of it, or 0.76 W/(m K), which is left out of the shares of the heat above. Our own correction for the longest sound waves, which phono3py's mesh samples poorly, gives 16% of the conductivity. In grains of 100 nm, whose walls scatter every phonon, it is 1.67 W/(m K), or 87% as much. That includes 0.76 W/(m K) of tunnelling, which was calculated again with the walls' scattering added to the modes' widths. Of the heat in those grains, tunnelling aside, half is carried below 59 cm⁻¹ and nine tenths below 231, and the lowest three branches carry 72%. Tunnelling isn't calculated again for the mean values without four-phonon scattering and with one isotope of each element, but is held at 0.76 W/(m K).", "By the fitted force constants, the lowest optical mode at Γ is 80 cm⁻¹, with 71% of its kinetic energy on O (27% on O5 and 13% on O3) and 18% on P; and the lowest mode of the waves that double the cell, at q = (1/2, 0, 0), is 60 cm⁻¹, with 45% of its kinetic energy on O (11% on O6), 26% on K, 12% on P and 10% on Al. A mode can be low because its atoms are heavy, so these shares needn't show which atom is held most loosely.", "At 300 K its phonons are strongly damped. Heat then also shifts their frequencies, which is left out, and can change the value by a third or more. Hydrogen's zero-point motion is large, and its effect on the force constants is left out. In our test, r²SCAN gave LiH 1.5 times its measured conductivity, and NaH 3 times a pressed pellet's.", "A separate calculation of its harmonic spectrum, by frozen waves, found no imaginary mode at its own wavevectors."]}, "run_times": {"this_property": ["Drawing of randomly displaced supercells: 7 s on 4 vCPUs (AMD EPYC).", "r²SCAN+rVV10 single point, 74 runs: from 8 s (156 atoms, 4 k-points) to 76 s (260 atoms, 4 k-points) on 16 vCPUs, summing to 35 min.", "r²SCAN DFPT permittivity and Born charges with their ground state (52 atoms, 24 k-points, further k-points of its own for the field's response): 19 s on 16 vCPUs (AMD EPYC).", "phono3py and FourPhonon, phonon Boltzmann transport with three-phonon scattering and randomly sampled four-phonon processes, after a fit of force constants to given forces (52 atoms, 63 three-phonon q-points): 20 min on 16 vCPUs (AMD EPYC).", "Together these used 15 vCPU-hours."]}}